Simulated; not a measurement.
{"material": "amorphous Si₅₁Sr₃₀Al₁₉ oxynitride with 19% N", "nominal_atomic_percent": {"Al": 7.71, "N": 11.29, "O": 48.15, "Si": 20.68, "Sr": 12.17}, "how_its_cells_were_made": "The learned potential PET-MAD-S 1.6 cooled 6 melts of about 100 atoms (starting temperature 3800 to 4300 K) at 84 to 94 K/ps, with its pressure corrected to DFT's, to 45% of their starting temperature, and then to 300 K in a few ps. VASP, in r²SCAN+rVV10 without spin, then relaxed each glass's atoms and volume at 0 K. Springs kept the hot anions from pairing. So fast a quench leaves more disorder than a real glass has, and the composition may really crystallise or unmix.", "cells": 6, "density": {"method": "The volume that VASP's r²SCAN+rVV10 gave after the learned potential's quench.", "known_error": "It was 4% from the measured density (root mean square) in 45 oxide glasses and dense films.", "g_per_cm3": 3.31}, "thermal_conductivity": {"method": "Calculated by the harmonic theory of Allen and Feldman, in r²SCAN+rVV10 without spin, by our plane-wave PAW DFT code. That relaxed each cell's atoms again at its volume, to 0.003 eV/Å, and found its force constants by perturbation theory, at 500 eV and Γ. They were interpolated to 4×4×4 wavevectors, with the long-ranged forces of the Born charges. A mode's diffusivity sums its couplings to the others by the heat flux, and we gave that sum's delta function a Gaussian's standard deviation of 1.3 to 1.4 meV, which is four spacings of the lower half of the modes. The modes have Bose–Einstein statistics, and the structure is frozen at every temperature. Anharmonicity, the long free paths of sound waves, any electrons' heat and a film's interfaces are left out.", "known_error": "It usually reads low, and it failed its check on films. For about 55 bulk oxide glasses at room temperature, it gave a median 0.8 of the measured value, and 0.65 to 1.1 for eight in ten. About a quarter of those were measured as diffusivities, which we multiplied by our own heat capacities. For 19 oxide and nitride films the median was 0.8 too, but that range was 0.5 to 1.6, and it predicted the changes between one laboratory's films no better than assuming none. In–Zn and In–Ga–Zn oxides read 0.45 to 0.75, and no oxide of Hf or Zr could be checked. Other temperatures are nearly unchecked, and the cold values can be much lower still, as Si₃N₄'s was at 100 K.", "numerical_tests": "In tests on three to fourteen oxide cells each, other k-points, a higher cutoff or HSE06 moved the value at 300 K by under 2%. Twice the atoms moved Al₂O₃'s by 2%, and SiO₂'s by −1 ± 8%. VASP's force constants, with our own sum, agreed within 3% in two cells.", "at_300_k_w_per_m_k": 0.731, "its_standard_error_over_the_cells": 0.02, "by_cell_at_300_k_w_per_m_k": {"1": 0.667, "2": 0.765, "3": 0.781, "4": 0.739, "5": 0.749, "6": 0.683}, "thermal_diffusivity_at_300_k_mm2_per_s": 0.376, "by_temperature_w_per_m_k": {"100 K": 0.378, "150 K": 0.515, "200 K": 0.611, "250 K": 0.68, "300 K": 0.731, "400 K": 0.8, "500 K": 0.842, "600 K": 0.87}}, "minimum_thermal_conductivity": {"method": "Cahill and Pohl's formula, for comparison, with the speeds of sound from Voigt's averages of VASP's r²SCAN+rVV10 elastic constants. For those a learned potential proposed how the ions follow a strain.", "known_error": "For about 75 oxides and nitrides, the value at 300 K was a median 1.0 times the measured one, and 0.7 to 1.6 for eight in ten. Such cells' Young's moduli average about a fifth under the measured ones, so the speeds are probably a tenth low.", "longitudinal_and_transverse_speeds_km_per_s": [5.72, 3.15], "at_300_k_w_per_m_k": 1.0, "at_high_temperature_w_per_m_k": 1.2}, "thermodynamics": {"method": "Our harmonic sums over the same r²SCAN+rVV10 modes of our DFT code, at constant volume.", "known_error": "They weren't checked against measurements. They leave out anharmonicity, expansion, the glass transition and the configurational entropy.", "heat_capacity_j_per_g_k": {"100 K": 0.236, "150 K": 0.351, "200 K": 0.446, "250 K": 0.524, "300 K": 0.587, "400 K": 0.679, "500 K": 0.739, "600 K": 0.779}, "vibrational_entropy_at_300_k_j_per_k_and_mole_of_atoms": 16.8, "zero_point_energy_mev_per_atom": 89.2}, "vibrations": {"method": "Our sums over the same harmonic r²SCAN+rVV10 modes and Allen–Feldman diffusivities of our DFT code, with the cells pooled. A participation ratio is 1 where all atoms share a mode's energy equally.", "known_error": "They weren't checked against measurements. In four cells of various glasses, VASP's wavenumbers agreed within about 5 cm⁻¹ (root mean square). So small a cell describes the lowest band poorly, and overstates a localised mode's participation ratio.", "columns": ["per cent of the modes", "their mean diffusivity in mm²/s", "per cent of the conductivity at 300 K", "their mean participation ratio at Γ", "per cent of the infrared intensity at Γ, by the Born charges of every cell"], "by_wavenumber_per_cm": {"0 to 100": [8.1, 0.608, 19.9, 0.16, 0.9], "100 to 200": [15.6, 0.478, 29.1, 0.34, 3.6], "200 to 300": [12.9, 0.39, 18.2, 0.44, 3.2], "300 to 400": [12.2, 0.351, 13.9, 0.4, 5.0], "400 to 500": [11.1, 0.288, 9.0, 0.4, 9.5], "500 to 600": [6.8, 0.214, 3.4, 0.33, 4.9], "600 to 700": [6.7, 0.185, 2.4, 0.27, 6.5], "700 to 800": [5.9, 0.143, 1.3, 0.2, 9.2], "800 to 900": [5.1, 0.113, 0.7, 0.12, 15.5], "900 to 1000": [7.4, 0.176, 1.2, 0.17, 23.1], "1000 to 1100": [6.1, 0.213, 0.9, 0.15, 14.4], "1100 to 1200": [2.0, 0.14, 0.2, 0.06, 3.8], "1200 to 1300": [0.1, 0.012, 0.0, 0.02, 0.2], "1300 to 1400": [0.1, 0.026, 0.0, 0.02, 0.2]}}, "dielectric_response": {"method": "Perturbation theory in r²SCAN+rVV10 by our DFT code, on a shifted 2×2×2 mesh, with the ions' part from the harmonic modes at Γ. One soft mode can dominate that part in a cell, so these are medians over every cell.", "known_error": "These weren't themselves checked against measurements. In 356 oxide cells both constants were a median 2% above those of a method in VASP, whose static constant erred by about 25% against measured oxides. That one was 1.6 to 1.8 times too high for five of nine films with much La or Zr, and only 0.4 to 0.6 of the four highest measured constants, those of Nb₂O₅, SrTa₂O₆, LaLuO₃ and a bismuth borate.", "electronic_dielectric_constant": 2.84, "static_dielectric_constant": 8.78, "mean_born_charges_e": {"Al": 2.65, "N": -2.12, "O": -1.83, "Si": 3.02, "Sr": 2.45}}, "run_times": ["r²SCAN+rVV10 relaxation, perturbation theory with a field and Allen–Feldman sums in our DFT code, 6 runs (96 to 103 atoms): 430 to 492 s each on 16 vCPUs (AMD EPYC)."]}